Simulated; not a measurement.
{"material": "amorphous SiO₂/largely crystalline HfO₂ with an oxide layer of 75% Lu and 25% Nb", "family": "dipole layers between amorphous silica and largely crystalline hafnia", "design": {"dopant": "Lu", "codopant": "Nb", "share": 25}, "added_cations_1e14_per_cm2": {"Lu": 5.44, "Nb": 1.81}, "method": "Learned potentials made this structure. NEP89 quenched the two films, and PET-MAD relaxed them, and then, with every mass set to 25 u, melted the middle of the stack at 5000 K, held it at 3200 K for 4.5 ps, cooled it to 1400 K in 9 ps and then to 100 K, and relaxed it. r²SCAN at 500 eV (PAW, Γ point, dipole correction) then relaxed it for up to 12 steps, towards 0.12 eV/Å. Atoms tagged 0 stayed where the potentials put them, and those tagged 2 moved as one body. The undoped stacks' and crystalline oxides' values were calculated beforehand in the DFT code, with the same PAW files. A threshold shift is the vacuum step of a blank, which is the same stack with a layer of HfO₂, less this stack's.", "check_against_measurements": "This method missed its check: for six elements, differences between mean shifts were 0.32 V off, where 0.25 was allowed and predicting no change gives 0.44. That supports a large change's direction, and not its size. The other quantities are unchecked. No measured shift was compared for Lu. No measured shift was compared for Nb.", "limits": "There is no silicon channel, gate metal or fixed charge, and the layer was put at the interface by hand. The potentials have no explicit long-range electrostatics. PET-MAD's energies favour large dipoles more than r²SCAN's do, so it probably exaggerates differences between layers. The slab's free faces can set its gap. The melt's height is fixed by an assumed volume for each oxide, which the added thickness mostly repeats.", "note": "This is one small glass. Its step scatters from glass to glass by 0.6 to 1.2 V, depending on the layer, so only the mean of many is a prediction. A state's shares are as the DFT code divides it among the atoms, and another division would give other shares.", "zero_of_the_shifts": "The blank only adds HfO₂ to HfO₂, which should shift nothing, yet its vacuum step lies 0.26 ± 0.05 V from that of the stack with no layer, for an unknown cause. So the zero of these shifts is unsure by about that much, and those from the blank were mostly more negative than the measured ones. This layer's mean shift is negative from the blank and positive from the stack with no layer, so the calculation doesn't show which way it moves a threshold.", "threshold_shift_of_all_cells_V": {"mean": -0.088, "standard_error": 0.078, "cells": 126, "mean_from_the_stack_with_no_layer": 0.186}, "r2SCAN": {"vacuum_step_hafnia_less_silica_eV": -1.319, "slab_gap_eV": 3.083, "highest_filled_state_shares": {"O": 0.96, "Si": 0.0, "Hf": 0.04, "Lu": 0.0, "Nb": 0.0}, "lowest_empty_state_shares": {"O": 0.32, "Si": 0.0, "Hf": 0.02, "Lu": 0.03, "Nb": 0.63}, "threshold_shift_V": -0.361, "largest_force_left_eV_per_angstrom": 0.119, "dopants": {"Lu": {"effective_coordination_number": 5.41, "oxygen_bond_angstrom": 2.206, "share_of_its_oxygens_on_Si": 0.58, "share_of_its_oxygens_on_Hf": 0.5}, "Nb": {"effective_coordination_number": 4.74, "oxygen_bond_angstrom": 1.933, "share_of_its_oxygens_on_Si": 0.11, "share_of_its_oxygens_on_Hf": 0.56}}, "Si_O_Si_bridges": 40, "oxygens_on_one_Si": 16, "O_O_bonds": 0}, "structure_from_the_learned_potentials": {"cell_angstrom": [10.5, 10.5, 29.0], "elements": "O O Si O O Si O Si Si O O O Si O O O O O O O O O O Si O O O O O Si Si O Si Si O O O O Si O O O O Si Si O Si Si Si O O Si Si O Si O O O Si O O O Si O Si O O Si O O O Si O O Hf O O O Hf O Hf O O O O O O Hf O O Hf O O O O O Hf O Hf O Hf O Hf O Hf Hf O Hf Hf Hf O Hf O O Hf O O Hf O Hf O Hf O O O O O O O O Hf Hf O Hf O O O O Hf O Hf O O O Lu O O Lu O O O Lu O O O O Lu Lu Nb O Lu O O O O Nb", "tags": "1011100100000111101111000110011001011110001000101000001011010010000110101212212112111221121111211222112222122221212121221122122111121112222112121111111111111111111111", "positions_angstrom": [[6.804, 6.699, 10.887], [4.267, 9.809, 8.611], [3.582, 5.061, 12.683], [9.07, 5.313, 13.451], [10.105, 3.036, 13.519], [1.011, 0.326, 6.564], [6.202, 9.382, 6.691], [8.155, 0.055, 11.842], [4.406, 6.244, 7.033], [1.91, 1.123, 5.462], [3.037, 5.492, 7.423], [6.726, 3.792, 5.003], [10.164, 8.204, 6.451], [1.099, 6.412, 9.831], [9.763, 0.052, 11.97], [2.286, 8.705, 9.916], [8.589, 3.672, 11.338], [7.624, 4.59, 7.421], [2.677, 0.789, 10.152], [7.516, 0.017, 13.352], [7.963, 6.081, 16.059], [4.326, 1.422, 12.148], [8.337, 10.475, 7.681], [10.288, 6.881, 8.993], [7.386, 8.302, 8.73], [1.836, 3.97, 9.188], [7.709, 9.149, 11.181], [5.408, 3.419, 7.285], [9.9, 5.67, 7.987], [2.922, 0.809, 11.751], [7.073, 0.999, 14.522], [10.489, 1.35, 7.269], [3.357, 1.663, 5.989], [1.544, 4.971, 10.411], [8.288, 2.269, 6.35], [0.503, 4.538, 11.559], [2.932, 5.394, 11.212], [6.945, 6.697, 13.557], [7.744, 7.842, 10.232], [9.252, 4.658, 5.499], [2.946, 2.609, 7.27], [0.332, 9.541, 5.838], [6.854, 2.532, 14.032], [2.288, 4.052, 7.598], [7.985, 3.82, 6.031], [8.599, 2.178, 8.985], [7.806, 2.717, 10.286], [4.647, 9.438, 7.07], [2.737, 10.005, 9.147], [0.233, 6.815, 5.816], [1.908, 10.267, 7.788], [6.268, 4.406, 8.274], [8.918, 1.454, 7.588], [4.84, 5.424, 5.667], [9.671, 4.17, 12.455], [10.433, 8.205, 8.065], [1.661, 1.496, 12.565], [6.574, 3.652, 9.691], [7.622, 9.087, 7.345], [9.219, 7.166, 10.167], [4.16, 0.255, 6.217], [5.475, 5.844, 8.241], [8.103, 2.215, 16.994], [4.175, 7.852, 6.823], [10.364, 5.351, 6.454], [8.543, 8.26, 6.292], [1.026, 4.237, 6.597], [5.95, 6.662, 12.285], [2.647, 9.84, 12.432], [4.233, 2.712, 5.073], [7.476, 1.34, 11.098], [5.255, 3.833, 5.688], [7.526, 7.482, 19.048], [6.707, 0.767, 23.937], [6.453, 2.647, 19.75], [6.71, 4.266, 23.946], [1.455, 0.765, 23.937], [8.266, 3.204, 19.691], [2.751, 9.507, 23.568], [0.802, 0.762, 14.985], [9.376, 8.22, 18.757], [9.477, 2.515, 22.178], [0.3, 6.695, 15.469], [2.943, 8.702, 15.739], [5.661, 9.256, 17.891], [9.148, 7.767, 23.989], [6.755, 6.013, 21.985], [2.838, 2.677, 19.666], [8.381, 9.857, 19.388], [6.752, 9.517, 21.98], [1.146, 6.028, 19.856], [0.244, 0.652, 20.379], [0.192, 7.873, 20.354], [3.876, 3.164, 17.978], [6.756, 2.523, 21.983], [8.683, 8.471, 16.828], [6.761, 7.303, 17.203], [1.503, 6.011, 21.985], [2.754, 2.511, 23.571], [6.707, 7.768, 23.938], [6.535, 9.409, 19.802], [5.886, 8.138, 15.549], [8.003, 9.513, 23.563], [4.223, 9.509, 22.178], [0.089, 0.765, 22.463], [8.004, 2.513, 23.567], [2.907, 0.643, 19.656], [8.004, 6.014, 23.57], [2.752, 6.009, 23.572], [0.089, 7.764, 22.464], [3.897, 7.761, 23.995], [0.668, 10.065, 13.293], [3.902, 4.259, 23.997], [8.433, 3.591, 16.216], [5.338, 7.761, 22.467], [6.702, 2.194, 17.772], [4.226, 6.011, 22.184], [1.354, 2.556, 14.296], [1.455, 7.761, 23.94], [0.092, 4.264, 22.468], [5.304, 7.83, 20.402], [1.675, 9.607, 19.835], [9.148, 0.761, 23.988], [9.475, 9.515, 22.172], [1.316, 3.869, 15.894], [3.896, 0.756, 23.99], [1.506, 2.521, 21.984], [3.193, 2.215, 15.423], [0.162, 4.276, 20.397], [3.052, 6.282, 13.606], [4.379, 6.194, 19.665], [5.343, 4.263, 22.471], [5.244, 6.216, 17.925], [10.07, 2.406, 19.664], [5.558, 0.553, 15.041], [4.228, 2.514, 22.184], [1.502, 9.512, 21.981], [9.151, 4.262, 23.991], [5.337, 0.761, 22.465], [8.069, 0.976, 15.819], [4.78, 9.511, 16.138], [1.459, 4.264, 23.945], [2.783, 4.853, 19.723], [9.476, 6.014, 22.181], [10.083, 5.012, 16.584], [10.363, 6.22, 18.299], [2.678, 7.506, 19.574], [2.734, 7.84, 11.707], [3.009, 3.719, 13.324], [2.864, 5.847, 16.24], [1.274, 8.046, 13.403], [7.136, 4.668, 14.616], [5.274, 4.203, 20.275], [1.257, 2.734, 18.643], [0.539, 9.443, 18.152], [5.77, 0.787, 20.263], [9.934, 10.295, 16.43], [8.867, 7.388, 14.523], [2.1, 7.147, 15.048], [4.991, 4.177, 15.384], [4.689, 2.385, 13.904], [9.435, 1.674, 17.768], [4.753, 7.684, 12.129], [9.748, 9.292, 14.516], [5.218, 5.1, 12.557], [3.394, 3.915, 16.351]]}, "structure_after_r2SCAN": {"cell_angstrom": [10.5, 10.5, 29.0], "elements": "O O Si O O Si O Si Si O O O Si O O O O O O O O O O Si O O O O O Si Si O Si Si O O O O Si O O O O Si Si O Si Si Si O O Si Si O Si O O O Si O O O Si O Si O O Si O O O Si O O Hf O O O Hf O Hf O O O O O O Hf O O Hf O O O O O Hf O Hf O Hf O Hf O Hf Hf O Hf Hf Hf O Hf O O Hf O O Hf O Hf O Hf O O O O O O O O Hf Hf O Hf O O O O Hf O Hf O O O Lu O O Lu O O O Lu O O O O Lu Lu Nb O Lu O O O O Nb", "tags": "1011100100000111101111000110011001011110001000101000001011010010000110101212212112111221121111211222112222122221212121221122122111121112222112121111111111111111111111", "positions_angstrom": [[6.787, 6.648, 10.812], [4.267, 9.809, 8.611], [3.536, 5.134, 12.666], [9.023, 5.323, 13.4], [10.028, 3.013, 13.458], [1.011, 0.326, 6.564], [6.202, 9.382, 6.691], [8.129, 0.043, 11.762], [4.406, 6.244, 7.033], [1.91, 1.123, 5.462], [3.037, 5.492, 7.423], [6.726, 3.792, 5.003], [10.164, 8.204, 6.451], [1.1, 6.423, 9.823], [9.738, 0.083, 11.841], [2.23, 8.747, 9.889], [8.556, 3.666, 11.299], [7.624, 4.59, 7.421], [2.68, 0.839, 10.092], [7.492, 0.036, 13.268], [7.828, 6.155, 15.959], [4.3, 1.536, 12.077], [8.337, 10.475, 7.681], [10.288, 6.881, 8.993], [7.386, 8.302, 8.73], [1.828, 3.969, 9.184], [7.691, 9.099, 11.181], [5.408, 3.419, 7.285], [9.9, 5.67, 7.987], [2.916, 0.878, 11.688], [6.988, 1.063, 14.362], [10.489, 1.35, 7.269], [3.357, 1.663, 5.989], [1.528, 4.977, 10.4], [8.288, 2.269, 6.35], [0.478, 4.547, 11.544], [2.92, 5.411, 11.176], [6.908, 6.768, 13.457], [7.735, 7.812, 10.212], [9.252, 4.658, 5.499], [2.946, 2.609, 7.27], [0.332, 9.541, 5.838], [6.782, 2.598, 13.877], [2.288, 4.052, 7.598], [7.985, 3.82, 6.031], [8.599, 2.178, 8.985], [7.772, 2.704, 10.262], [4.647, 9.438, 7.07], [2.739, 10.029, 9.133], [0.233, 6.815, 5.816], [1.908, 10.267, 7.788], [6.268, 4.406, 8.274], [8.918, 1.454, 7.588], [4.84, 5.424, 5.667], [9.625, 4.176, 12.416], [10.433, 8.205, 8.065], [1.634, 1.558, 12.471], [6.542, 3.639, 9.682], [7.622, 9.087, 7.345], [9.215, 7.151, 10.163], [4.16, 0.255, 6.217], [5.475, 5.844, 8.241], [7.974, 2.297, 16.816], [4.175, 7.852, 6.823], [10.364, 5.351, 6.454], [8.543, 8.26, 6.292], [1.026, 4.237, 6.597], [5.916, 6.69, 12.195], [2.671, 9.907, 12.376], [4.233, 2.712, 5.073], [7.419, 1.312, 11.028], [5.255, 3.833, 5.688], [7.391, 7.606, 18.861], [6.566, 0.933, 23.716], [6.261, 2.819, 19.499], [6.569, 4.432, 23.726], [1.315, 0.931, 23.717], [8.087, 3.348, 19.452], [2.61, 9.673, 23.348], [0.783, 0.814, 14.879], [9.23, 8.334, 18.545], [9.336, 2.681, 21.957], [0.193, 6.763, 15.339], [2.793, 8.794, 15.666], [5.534, 9.385, 17.691], [9.007, 7.933, 23.769], [6.614, 6.179, 21.765], [2.634, 2.806, 19.538], [8.246, 9.992, 19.149], [6.611, 9.683, 21.759], [1.007, 6.181, 19.649], [0.091, 0.816, 20.168], [0.031, 8.024, 20.146], [3.82, 3.244, 17.925], [6.615, 2.689, 21.763], [8.548, 8.573, 16.603], [6.608, 7.395, 17.034], [1.363, 6.177, 21.765], [2.613, 2.677, 23.351], [6.567, 7.934, 23.718], [6.402, 9.572, 19.587], [5.692, 8.188, 15.38], [7.862, 9.679, 23.343], [4.083, 9.675, 21.957], [-0.051, 0.931, 22.243], [7.863, 2.679, 23.347], [2.744, 0.783, 19.477], [7.863, 6.18, 23.35], [2.611, 6.174, 23.352], [-0.052, 7.93, 22.244], [3.756, 7.927, 23.775], [0.646, 10.135, 13.178], [3.761, 4.425, 23.777], [8.313, 3.671, 16.046], [5.197, 7.927, 22.247], [6.557, 2.276, 17.556], [4.085, 6.177, 21.964], [1.304, 2.619, 14.216], [1.314, 7.926, 23.72], [-0.048, 4.43, 22.247], [5.166, 7.992, 20.181], [1.537, 9.732, 19.629], [9.007, 0.927, 23.768], [9.334, 9.681, 21.952], [1.229, 3.955, 15.763], [3.755, 0.922, 23.77], [1.365, 2.687, 21.764], [3.122, 2.288, 15.386], [0.016, 4.429, 20.183], [3.033, 6.378, 13.56], [4.243, 6.336, 19.493], [5.202, 4.429, 22.251], [5.111, 6.297, 17.757], [9.896, 2.557, 19.46], [5.477, 0.617, 14.869], [4.088, 2.679, 21.964], [1.361, 9.678, 21.761], [9.011, 4.428, 23.771], [5.197, 0.927, 22.245], [7.97, 1.053, 15.663], [4.646, 9.61, 15.959], [1.318, 4.43, 23.725], [2.637, 5.002, 19.506], [9.335, 6.18, 21.961], [9.971, 5.074, 16.44], [10.225, 6.358, 18.1], [2.522, 7.672, 19.386], [2.713, 7.884, 11.662], [2.935, 3.801, 13.296], [2.739, 5.921, 16.157], [1.233, 8.108, 13.307], [7.047, 4.746, 14.49], [5.154, 4.41, 20.088], [1.103, 2.89, 18.448], [0.406, 9.556, 17.955], [5.631, 0.951, 20.049], [9.845, 10.41, 16.259], [8.777, 7.51, 14.457], [1.994, 7.229, 14.969], [4.906, 4.26, 15.326], [4.62, 2.472, 13.858], [9.314, 1.788, 17.588], [4.747, 7.726, 11.991], [9.724, 9.377, 14.367], [5.178, 5.145, 12.537], [3.313, 4.0, 16.292]]}, "run_times": ["melt and quench of 2 cells with the learned potential PET-MAD, 64 runs (166 atoms): 3,004 to 6,030 s each on 4 vCPUs (AMD EPYC).", "r²SCAN relaxation, 127 runs (166 atoms): 113 to 1,209 s each on 16 vCPUs (AMD EPYC, Intel Xeon).", "HSE06 single point, 4 runs (166 atoms): 428 to 587 s each on 16 vCPUs (AMD EPYC)."]}